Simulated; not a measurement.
{"formula": "KAg2TaSe4", "space_group": "Ama2", "property": "orbital make-up of the electronic states", "method": {"name": "r²SCAN+rVV10, with Löwdin's projections of the states", "program": "our DFT code", "known_error": "In our tests on 61 crystals, our DFT code and VASP agreed within 0.05 eV on a centre and 1 point on a share nine times in ten, but another choice of orbitals often changes a share by 10 to 60% of itself, and typically moves a centre by 0.1 eV, or by 0.3 for an early metal's d and 0.7 for a metal's p."}, "notes": ["Our DFT code projects the states on free atoms' orbitals, made orthogonal by Löwdin's method, and our own script averages over energy, so counts and shares are approximate.", "A shell's centre is the mean energy of the middle 80% of its filled states, over all its element's atoms, and its marks are the means around their 10% and 90% points. Its count includes its share of the bonds, so a formally empty shell has one too.", "Energies are from the valence-band top, and states are counted down to −12 eV, or −17 for K 3p, Ta 5d and Se 4p. A shell may have gaps between its marks, so its centre is a mean and needn't be a level. Weight in a distant band can pull a mark far out, and the centre too.", "The shares of the highest filled and the lowest empty state are means over any states that are degenerate with them. Those within 0.3 eV can differ, since a flatter band nearby can outweigh that state.", "The rest of the states lies in shells that aren't named, such as most elements' outer s, or in no orbital, as between the atoms. Most metals' empty p shells aren't projected on, so their neighbours' counts and shares take in part of that weight.", "These states are calculated without spin–orbit coupling, which would split Se 4p and Ta 5d.", "The remaining notes are on the crystal's structure and ground state.", "r²SCAN+rVV10 puts Cu's and Ag's filled d levels too high, so such a compound's gap is typically 0.6 to 1.1 eV too narrow, and can close."], "values": {"filled_shells": {"K 3p": {"electrons_per_atom": 6.0, "centre_eV": -14.18, "lower_mark_eV": -14.2, "upper_mark_eV": -14.1}, "Ag 4d": {"electrons_per_atom": 9.7, "centre_eV": -3.87, "lower_mark_eV": -4.9, "upper_mark_eV": -1.9}, "Ta 5d": {"electrons_per_atom": 3.9, "centre_eV": null, "lower_mark_eV": null, "upper_mark_eV": -1.7}, "Se 4p": {"electrons_per_atom": 4.6, "centre_eV": -2.58, "lower_mark_eV": -4.8, "upper_mark_eV": -0.6}}, "shares_within_0.3_eV_of_the_valence_band_top_percent": {"Se 4p": 77, "Ag 4d": 19, "Ta 5d": 2, "the rest": 2}, "shares_within_0.3_eV_of_the_conduction_band_bottom_percent": {"Ta 5d": 53, "Se 4p": 26, "Ag 4d": 3, "the rest": 18}, "shares_of_the_highest_filled_state_percent": {"Se 4p": 79, "Ag 4d": 18, "Ta 5d": 2, "the rest": 1}, "shares_of_the_lowest_empty_state_percent": {"Ta 5d": 53, "Se 4p": 24, "Ag 4d": 4, "the rest": 19}}, "structure": {"cell": {"a": 7.849, "b": 19.693, "c": 6.033}, "sites": [["K", "4b", 0.25, 0.1855, 0], ["Ag", "4a", 0, 0, 0.2824], ["Ag", "4b", 0.25, 0.3803, 0.2242], ["Ta", "4b", 0.25, 0.3839, 0.7231], ["Se", "4b", 0.25, 0.2808, 0.51], ["Se", "4b", 0.25, 0.4861, 0.4876], ["Se", "8c", -0.008, 0.3785, 0.949]], "relaxed_in": "r²SCAN+rVV10", "starting_structure": "a calculated one from the Materials Project"}, "ground_state": {"method": "r²SCAN+rVV10", "program": "our DFT code", "energy_above_hull_meV_per_atom": 18, "magnetic_order": "none"}, "notes_on_the_results": {"notes": ["Part of Ta 5d lies far down, among the s bands, which pull its lower mark down to −8.1 eV, and can pull its centre too, which comes out at −2.97 eV, so neither is given as a value.", "The highest energy at which K 3p holds most of the states is −14.14 eV, and the next band begins 0.65 eV above that."]}, "run_times": {"this_property": ["Our DFT code, r²SCAN+rVV10 single point with density of states (16 atoms, 100 k-points, 700-point k-mesh for the density of states): 4.4 min on 16 vCPUs (AMD EPYC)."]}}